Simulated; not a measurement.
{"formula": "CuSiF6", "space_group": "P-1", "property": "band gap", "method": {"name": "HSE06, without phonons or spin–orbit coupling", "program": "dft", "known_error": "In our tests on 44 magnetic insulators of 3d metals, HSE06 missed the measured gap, mostly an edge of absorption, by 0.7 eV on average, and was usually too wide."}, "notes": ["The least direct gap is taken within one spin.", "Excitations within a partly filled d shell can absorb light far below this gap.", "Coordinates of k are in the reciprocal axes of the conventional cell.", "The remaining notes are on the crystal's structure and ground state.", "r²SCAN can choose the wrong magnetic order, or give one to a crystal that really has none."], "caution": "The crystal's structure or ground state is in some doubt; see the notes after the results.", "structure": {"cell": {"a": 4.728, "b": 4.881, "c": 5.023, "alpha": 63.03, "beta": 89.78, "gamma": 61.38}, "sites": [["Cu", "1a", 0, 0, 0], ["Si", "1f", 0.5, 0, 0.5], ["F", "2i", 0.1499, 0.1227, 0.262], ["F", "2i", 0.2635, 0.1268, 0.7298], ["F", "2i", 0.4191, 0.4184, 0.2871]], "relaxed_in": "r²SCAN", "starting_structure": "a calculated one from the Alexandria database"}, "values": {"band_gap_eV": 4.8, "gap_type": "indirect, but nearly direct", "valence_top_at": "zone-boundary point k = (0, 0.5, 0)", "conduction_bottom_at": "zone-boundary point k = (0.5, 0.5, 0.5)", "least_direct_gap_eV": 4.82, "least_direct_gap_at": "zone-boundary point k = (0.5, 0, −0.5)", "sizes_of_the_largest_moments_within_atomic_spheres_μB": {"Cu": 0.86}}, "ground_state": {"method": "r²SCAN", "program": "dft", "energy_above_hull_meV_per_atom": 2, "band_gap_eV": 1.23, "magnetic_order": "ferromagnetic", "kind_of_order_is_decided_in_this_method": false}, "notes_on_the_results": {"notes": ["Both edges belong to the minority spin.", "The remaining notes are on the crystal's structure and ground state.", "The crystal's relaxation began in space group R-3 with 8 atoms in the primitive cell, and didn't keep that symmetry.", "The magnetic order is undecided, since the lowest states are too close to rank with confidence.", "The gap depends on the order: in r²SCAN and on the same k-points, another state, with opposed spins and no net moment, has a gap that is 0.09 eV wider."]}, "run_times": {"this_property": ["HSE06 single point with band energies (8 atoms, 80 k-points, bands at 6 k-points, spin-polarised): 27 s on 16 vCPUs (AMD EPYC)."]}}